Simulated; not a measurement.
{"formula": "KNOF2", "space_group": "Pnma", "property": "lattice thermal conductivity", "of": {"temperature_K": 600}, "method": {"name": "the phonons' Boltzmann equation with three-phonon, four-phonon and isotope scattering, and wave-like tunnelling between branches, on forces from r²SCAN", "program": "The DFT code, phono3py 4.13 and FourPhonon 1.3, with our own scripts for the force constants", "known_error": "In our tests near 300 K, some in PBEsol, crystals that were too anharmonic for this method or had imaginary modes came out at 0.3 to 4 times the measured value."}, "notes": ["The crystal is taken as perfectly ordered, and any mixing of its elements on one kind of site, as in a solid solution, would usually lower the conductivity, and greatly if their masses differ widely.", "Wavevectors q are in the reciprocal axes of the conventional cell.", "The remaining notes are on the crystal's structure and ground state.", "The gap in r²SCAN is typically 20 to 30% too narrow, by our tests."], "caution": "Some of these results are doubtful; see the notes after them.", "values": {"conductivity_W_per_m_K": null}, "structure": {"cell": {"a": 6.838, "b": 6.279, "c": 7.309}, "sites": [["K", "4c", 0.1152, 0.25, 0.1172], ["N", "4c", 0.0191, 0.25, 0.7117], ["O", "4c", 0.0485, 0.25, 0.5628], ["F", "8d", 0.1739, 0.0186, 0.8156]], "relaxed_in": "r²SCAN", "starting_structure": "a calculated one from the Materials Project"}, "ground_state": {"method": "r²SCAN", "program": "dft", "energy_above_hull_meV_per_atom": 0, "magnetic_order": "none"}, "notes_on_the_results": {"notes": ["The conductivity isn't settled, since in displacements as large as thermal motion's at 600 K the cubic forces are 31.5% of the harmonic ones, and we trust force constants of the lattice at rest only up to 30%. The fitted force constants give no imaginary phonon.", "Its phonons' widths are on average 62.8% of their frequencies, counting none as over 100%, where we trust this perturbation theory only up to 8%. Without four-phonon scattering, whose calculated rates are unsure once they are so high, the mean width would be 14.7%. The solution itself came to 1.95 W/(m K), as a mean over directions. That and the figures below may be far off, and count as no values. In our tests, crystals that were too anharmonic mostly came out at 0.4 to 0.9 times their measured conductivities, but CuI at 4 times. The force constants were fitted to the forces in 70 randomly displaced supercells, with Born charges found by perturbation theory with r²SCAN.", "By direction, the solution came to 0.56 W/(m K) along a, 0.69 along b and 4.60 along c.", "The heat capacity is 2.43 MJ/(m³ K). In displacements as large as classical thermal motion's, the cubic forces are 31% of the harmonic ones. The strongest bonds set that figure, which says little of a loosely held atom. Over all the modes, most of which carry little heat, the phonons' widths are on average 62.8% of their frequencies, and would be 14.7% without four-phonon scattering. Four-phonon collisions make 62% of the scattering of those that carry the heat.", "Half of the heat is carried by phonons below 43 cm⁻¹, and nine tenths below 259, in a spectrum that reaches 2072 and whose widest gap runs from 527 to 2036. Half is carried by free paths of over 0.53 nm, in modes that hold 1.4% of the heat capacity. Half is carried by phonons that are faster than 2.0 km/s, and half by those that live longer than 0.25 ps. These medians follow whichever modes still carry the heat, so more scattering can raise them. Those figures are of the mean over directions. In the worst one, half of the heat is carried by modes that hold 1.1% of the heat capacity, and the carriers' velocities have a median component that way of 1.4 km/s, and their lifetimes a median of 0.21 ps. In the best, those are 0.37%, 1.9 km/s and 0.34 ps.", "By frequency, in steps of 50 cm⁻¹ from zero, the shares of the heat are 59, 13, 5, 4, 7 and 7%, with 4% above 300. By branch, counted from the lowest at each wavevector, the first 6 carry 16, 26, 22, 3, 2 and 1%, and the other 54 together 31%.", "These are the 8 modes with the largest shares of the heat on this mesh of 343 wavevectors, each with its number of equivalent wavevectors, its frequency, speed and lifetime, and their joint share: branch 3 at q = (0, 0, 1/7), ×2, 24 cm⁻¹, 3.5 km/s, 2.1 ps, 3.5%; branch 3 at q = (1/7, 0, 1/7), ×4, 33 cm⁻¹, 3.4 km/s, 1.1 ps, 3.1%; branch 3 at q = (0, 1/7, 0), ×2, 34 cm⁻¹, 4.2 km/s, 0.88 ps, 2.6%; branch 2 at q = (1/7, 1/7, 0), ×4, 23 cm⁻¹, 2.4 km/s, 1.6 ps, 2.6%; branch 3 at q = (1/7, 1/7, 1/7), ×8, 47 cm⁻¹, 3.5 km/s, 0.40 ps, 2.4%; branch 2 at q = (0, 0, 1/7), ×2, 15 cm⁻¹, 2.3 km/s, 2.9 ps, 2.2%; branch 2 at q = (1/7, 1/7, 1/7), ×8, 24 cm⁻¹, 2.0 km/s, 1.1 ps, 2.2%; branch 2 at q = (0, 1/7, 0), ×2, 21 cm⁻¹, 2.6 km/s, 1.5 ps, 1.8%. The modes nearest Γ also stand for the longer waves that the mesh misses, so their shares, and those of the lowest frequencies, depend on the mesh. The four-phonon rates are sampled at random, so the lifetime and share of a mode that is scattered mostly that way can be far off.", "It would be 11% higher without four-phonon scattering, the same with one isotope of each element, and the same by relaxation times, which treat every collision as resisting the flow. Tunnelling between modes gives 95% of it, or 1.9 W/(m K), which is left out of the shares of the heat above. In grains of 100 nm, whose walls scatter every phonon, it is 1.95 W/(m K), or 100% as much. That includes 1.9 W/(m K) of tunnelling, which was calculated again with the walls' scattering added to the modes' widths. Of the heat in those grains, tunnelling aside, half is carried below 43 cm⁻¹ and nine tenths below 259, and the lowest three branches carry 63%. With tunnelling, the conductivity within such a grain is 0.56 W/(m K) along a, 0.69 along b and 4.60 along c. Tunnelling isn't calculated again for the mean values without four-phonon scattering and with one isotope of each element, but is held at 1.9 W/(m K).", "By the fitted force constants, the lowest optical mode at Γ is 60 cm⁻¹, moving the atoms mostly along a, with 38% of its kinetic energy on F, 33% on O, 14% on N and 14% on K; and the lowest mode of the waves that double the cell, at q = (0, 1/2, 1/2), is 3 cm⁻¹, with 34% of its kinetic energy on K, 32% on F, 22% on O and 13% on N. Under 40 cm⁻¹ the fit can be off by tens of cm⁻¹, and can hide a weak instability. A mode can be low because its atoms are heavy, so these shares needn't show which atom is held most loosely.", "At 600 K its phonons are strongly damped. Heat then also shifts their frequencies, which is left out, and can change the value by a third or more. The widths and the four-phonon share may be too high, and the conductivity too low, since the crystal has stiff bonds, with phonons up to 2072 cm⁻¹, and where such bonds swing, as in a molecular ion, this method can overstate four-phonon scattering.", "A separate calculation of its harmonic spectrum, by frozen waves, found no imaginary mode at its own wavevectors.", "The remaining notes are on the crystal's structure and ground state.", "The crystal's relaxation moved far from the starting structure."]}, "run_times": {"this_property": ["Drawing of randomly displaced supercells: 2 s on 4 vCPUs (Intel Xeon).", "r²SCAN single point, 58 runs: from 8 s (100 atoms, 2 k-points) to 29 s (100 atoms, 2×2×2 k-mesh) on 16 vCPUs, summing to 12 min.", "r²SCAN single point, 16 runs: from 15 s to 24 s (both of those: 60 atoms, 4 k-points) on 4 vCPUs (AMD EPYC), summing to 5.2 min.", "r²SCAN DFPT permittivity and Born charges with their ground state (20 atoms, 36 k-points, further k-points of its own for the field's response): 11 s on 16 vCPUs (AMD EPYC).", "phono3py and FourPhonon, phonon Boltzmann transport with three-phonon scattering and randomly sampled four-phonon processes, after a fit of force constants to given forces (20 atoms, 343 three-phonon q-points): 3.2 min on 16 vCPUs (AMD EPYC).", "Together these used 4.6 vCPU-hours."]}}